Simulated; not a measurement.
{"formula": "PNF2", "space_group": "Cmc2_1", "property": "Seebeck coefficient against doping and temperature", "of": {"carriers": "electrons"}, "method": {"name": "Boltzmann equation at a constant relaxation time, on r²SCAN's bands with spin–orbit coupling and without rVV10", "program": "The DFT code and BoltzTraP2 26.3.1"}, "notes": ["BoltzTraP2 interpolated the bands from 237 k-points that symmetry leaves distinct, and misses further points near the edges by about 1 meV.", "Each mass is that of one parabolic band with as many electrons and the same conductivity or Seebeck coefficient.", "The values without an axis are for grains of all orientations side by side.", "While one sign of carrier conducts, the coefficient depends on how the relaxation time changes with energy, and not on its length. The second set of values has scattering in proportion to the density of states, which in doped crystals missed measurements by more, nearly always falling short, and sometimes had the wrong sign.", "Doping only moves the Fermi level in the static crystal's bands, which is crude at 10²¹ per cm³. Phonon drag and polarons are left out, and whether the crystal can be so doped or so heated isn't calculated.", "The remaining notes are on the crystal's structure and ground state.", "The gap of a halide in r²SCAN+rVV10 is typically 25 to 35% too narrow, by our tests."], "caution": "Some of these results are doubtful; see the notes after them.", "structure": {"cell": {"a": 8.373, "b": 5.143, "c": 4.907}, "sites": [["P", "4a", 0, 0.144, 0], ["N", "4a", 0, 0.0999, 0.3135], ["F", "8b", 0.1399, 0.3279, 0.9304]], "relaxed_in": "r²SCAN+rVV10", "starting_structure": "a calculated one from the Materials Project"}, "values": {"net_doping_per_cm3": [1e+18, 1e+19, 1e+20, 1e+21], "seebeck_coefficient_microvolt_per_K": {"300 K": [-423, -231, -83, -78], "600 K": [-538, -343, -180, -120], "900 K": [-646, -450, -272, -156]}, "seebeck_coefficient_with_scattering_by_density_of_states_microvolt_per_K": {"300 K": [-371, -185, -56, 81], "600 K": [-468, -273, -101, 33], "900 K": [-537, -340, -154, -13]}, "seebeck_coefficient_by_axis_microvolt_per_K": {"a": {"300 K": [-422, -231, -82, -34], "600 K": [-524, -328, -155, -63], "900 K": [-603, -406, -223, -97]}, "b": {"300 K": [-422, -230, -85, -31], "600 K": [-525, -330, -157, -59], "900 K": [-603, -406, -223, -92]}, "c": {"300 K": [-424, -232, -83, -116], "600 K": [-562, -369, -221, -163], "900 K": [-704, -508, -332, -195]}}, "conductivity_over_relaxation_time_1e18_per_ohm_m_s": {"300 K": [0.048, 0.48, 4.7, 28], "600 K": [0.044, 0.44, 4.1, 26], "900 K": [0.036, 0.35, 3.3, 24]}, "conductivity_over_relaxation_time_by_axis_1e18_per_ohm_m_s": {"a": {"300 K": [0.05, 0.49, 4.8, 19], "600 K": [0.044, 0.44, 4.0, 17], "900 K": [0.031, 0.31, 2.8, 14]}, "b": {"300 K": [0.047, 0.46, 4.6, 19], "600 K": [0.042, 0.42, 3.8, 16], "900 K": [0.03, 0.3, 2.6, 14]}, "c": {"300 K": [0.047, 0.47, 4.6, 46], "600 K": [0.046, 0.46, 4.6, 45], "900 K": [0.046, 0.46, 4.5, 45]}}, "fermi_level_above_the_conduction_band_bottom_eV": {"300 K": [-0.06, 0.01, 0.13, 0.32], "600 K": [-0.18, -0.06, 0.09, 0.29], "900 K": [-0.35, -0.17, 0.02, 0.26]}, "conductivity_mass_in_electron_masses": {"300 K": [0.59, 0.59, 0.6, 1.0], "600 K": [0.64, 0.64, 0.69, 1.1], "900 K": [0.79, 0.8, 0.85, 1.2]}, "seebeck_mass_in_electron_masses": {"300 K": [0.58, 0.58, 0.62, 2.7], "600 K": [0.7, 0.72, 0.87, 2.3], "900 K": [1.1, 1.1, 1.3, 2.2]}, "highest_power_factor_over_relaxation_time_1e10_W_per_m_K2_s": {"300 K": 17, "600 K": 38, "900 K": 60}, "doping_at_that_power_factor_per_cm3": {"300 K": 1e+21, "600 K": 1e+21, "900 K": 1e+21}, "seebeck_coefficient_at_that_power_factor_microvolt_per_K": {"300 K": -78, "600 K": -120, "900 K": -156}, "with_a_coefficient_of_at_least_100_microvolt_per_K": {"highest_power_factor_over_relaxation_time_1e10_W_per_m_K2_s": {"300 K": 3.3}, "doping_at_that_power_factor_per_cm3": {"300 K": 6e+19}, "seebeck_coefficient_at_that_power_factor_microvolt_per_K": {"300 K": -112}}, "gap_of_these_bands_eV": 6.62}, "ground_state": {"method": "r²SCAN+rVV10", "program": "dft", "energy_above_hull_meV_per_atom": 0, "magnetic_order": "none"}, "notes_on_the_results": {"notes": ["The bands have a gap of 6.62 eV, against a gap of 6.62 eV without spin–orbit coupling.", "Within 0.3 eV of their bottom, the conduction bands have minima at Γ (one valley) and at the zone-boundary point k = (1, 0, 0) (one valley, 0.30 eV higher). Here k is in the reciprocal axes of the conventional cell. Valleys with a barrier of under 15 meV between them count as one.", "The highest power factor is sought among the dopings of 10¹⁷ to 10²¹ per cm³ that give the coefficient the carriers' own sign, and leave the Fermi level within 0.5 eV of the gap. At 300, 600 and 900 K it is still rising at one of those limits. At 300 K its coefficient is under 100 μV/K in size, so the carriers' own conduction of heat would leave a poor thermoelectric."], "on_the_method": {"known_error": "In our only tests with gaps over 1 eV in r²SCAN, on three oxides and TiCoSb, whose gaps reach 2.2 eV, it fell short of all 14 measured coefficients, typically by a third."}}, "run_times": {"this_property": ["r²SCAN single point, 2 runs (8 atoms): 6 s (96 k-points) and 10 s (392 k-points) on 4 vCPUs (AMD EPYC).", "r²SCAN single point with band energies, 2 runs (8 atoms, 96 k-points): 6 s (bands at 12 k-points) and 12 s (bands at 113 k-points) on 4 vCPUs (AMD EPYC).", "r²SCAN+SOC single point with band energies, 2 runs (8 atoms, 96 k-points): 11 s (bands at 80 k-points) and 17 s (bands at 176 k-points) on 16 vCPUs (AMD EPYC).", "r²SCAN+SOC single point with band energies (8 atoms, 96 k-points, bands at 13 k-points): 12 s on 4 vCPUs (AMD EPYC).", "BoltzTraP2, band interpolation and Boltzmann transport (8 atoms, 12 bands, 237 irreducible k-points): 8 s on 4 vCPUs (AMD EPYC).", "BoltzTraP2, band interpolation and search for valleys (8 atoms, 12 bands, 237 irreducible k-points): 4 s on 4 vCPUs (AMD EPYC).", "Together these used 11 vCPU-minutes."]}}